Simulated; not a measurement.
{"formula": "BaF4", "space_group": "P2_1/m", "property": "relaxed structure and formation energy", "method": {"name": "r²SCAN", "program": "dft", "known_error": "On oxides and halides in our tests, it missed measured formation enthalpies by 0.07 eV per atom and volumes by 1% on average. Its competing phases and elements may have used any of our builds. Put on one zero, their energies agreed within 0.13 meV per atom in nine of ten, but about one magnetic run in fifty ended in another state."}, "notes": ["The hull is built from a list of measured and predicted phases of these elements, in the same method. Most of those were relaxed by a learned potential and then loosely by DFT, which in a few left the potential's cell as it was.", "A label such as F1 counts that element's sites, in the structure's order.", "The formation energy is relative to bcc Ba and F₂ molecules.", "The gap of a halide in r²SCAN is typically 25 to 35% too narrow, by our tests."], "caution": "Some of these results are doubtful; see the notes after them.", "values": {"formation_energy_eV_per_atom": -2.517, "energy_above_hull_meV_per_atom": 12, "cohesive_energy_eV_per_atom": 3.63, "band_gap_eV": 2.1, "density_g_per_cm3": 5.04, "volume_Å3_per_atom": 14.05, "magnetic_order": "none", "dimensions_of_bonding": 3, "is_polar": false, "nearest_neighbours_Å": {"F–F": 1.6, "Ba–F": 2.67}, "neighbours": {"Ba": "14 F at 2.67 to 2.91 Å", "F1": "1 F at 1.60 Å and 3 Ba at 2.90 Å", "F2": "1 F at 1.60 Å and 3 Ba (2 at 2.90 and 1 at 2.91 Å)", "F3": "1 F at 2.05 Å and 4 Ba (1 at 2.68 and 3 at 2.88 Å)", "F4": "1 F at 2.03 Å and 4 Ba (1 at 2.67 and 3 at 2.90 Å)"}, "lowest_mixture_of_other_formulas": [{"formula": "BaF2", "space_group": "Fm-3m", "share_of_atoms": 0.6, "formation_energy_eV_per_atom": -4.183, "structure_is_from": "the Materials Project"}, {"formula": "F2", "space_group": "C2/c", "share_of_atoms": 0.4, "formation_energy_eV_per_atom": -0.048, "structure_is_from": "the Materials Project"}], "energy_above_that_mixture_meV_per_atom": 12}, "structure": {"cell": {"a": 4.569, "b": 4.696, "c": 6.552, "beta": 92.22}, "sites": [["Ba", "2e", 0.2491, 0.25, 0.2516], ["F", "2e", 0.1072, 0.25, 0.6792], ["F", "2e", 0.3976, 0.25, 0.8244], ["F", "2e", 0.7352, 0.25, 0.4928], ["F", "2e", 0.7657, 0.25, 0.0082]], "relaxed_in": "r²SCAN", "before_relaxation": {"source": "a calculated one from the Open Quantum Materials Database", "space_group": "P-1", "cell": {"a": 4.369, "b": 4.713, "c": 6.499, "alpha": 95.99, "beta": 90.06, "gamma": 91.26}, "sites": [["Ba", "2i", 0.2502, 0.2374, 0.2616], ["F", "2i", 0.1136, 0.2666, 0.6888], ["F", "2i", 0.2299, 0.7699, 0.9769], ["F", "2i", 0.2626, 0.7491, 0.5033], ["F", "2i", 0.4152, 0.2615, 0.842]]}}, "notes_on_the_results": {"notes": ["DFT reaches this structure both by itself and after a learned potential has taken the relaxation's first steps. No distortion of lower symmetry was looked for, except any that an order of spins or orbitals brings, so the crystal may be unstable against one.", "The crystal's structure is within 0.1 Å of space group R-3m.", "The crystal's relaxation began in space group P-1 with 10 atoms in the primitive cell, and ended within 0.03 Å of the higher symmetry of space group P2_1/m.", "Through its 14 F, Ba shares faces with 6 Ba, and edges with 6 Ba.", "No moments survive from a start with parallel spins.", "Whether the band gap is direct is left open, since the calculated cell is nearly 2 copies of a smaller one, whose bands it folds together."]}, "run_times": {"relaxation_and_ground_state": ["The learned potential PET-MAD, first guess at the structure, which DFT may not use (10 atoms): 16 s on 4 vCPUs (AMD EPYC).", "r²SCAN single point, 2 runs (10 atoms, spin-polarised): 11 s (64 k-points) and 17 s (72 k-points) on 4 vCPUs (AMD EPYC).", "r²SCAN relaxation, 4 runs (10 atoms): from 8 s (64 k-points, 8 steps) to 17 s (64 k-points, 13 steps) on 16 vCPUs (AMD EPYC), summing to 48 s.", "r²SCAN relaxation, 2 runs (10 atoms): 8 s (48 k-points, 2 steps) and 21 s (54 k-points, 8 steps) on 4 vCPUs (AMD EPYC).", "r²SCAN single point with band energies (10 atoms, 64 k-points, bands at 225 k-points): 10 s on 16 vCPUs (AMD EPYC).", "r²SCAN single point with band energies, 2 runs (10 atoms, 64 k-points): 12 s (bands at 15 k-points) and 21 s (bands at 103 k-points) on 4 vCPUs (AMD EPYC).", "Together these used 23 vCPU-minutes."]}}